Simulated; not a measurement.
{"formula": "BaSrMnSe3", "space_group": "Pnma", "property": "magnetic ordering temperature, exchange couplings and magnons", "method": {"name": "r²SCAN linear response, with a classical Monte Carlo", "program": "The DFT code and UppASD 6.0.2"}, "notes": ["These values belong to the calculated collinear order, which may well not be the real one, and another order would have others.", "The spins are turned slightly, with all the electrons free to relax, and the energy is mapped on E = −Σ J e·e over pairs of unit vectors, so a positive J favours parallel spins.", "The model leaves out anisotropy, which can hold a collinear order against a small gain.", "The Curie–Weiss temperature is much rougher than an ordering temperature, and can have the wrong sign where couplings compete.", "A coupling's neighbours are the number of such pairs that an atom of its first site has, on average.", "With the same couplings, quantum spins S would have mean-field and Curie–Weiss temperatures (S + 1)/S times as large as these classical ones.", "An element's sites are numbered as they come in the structure.", "The remaining notes are on the crystal's structure and ground state.", "Without a U, the gap in r²SCAN+rVV10 of a compound with moments on an open d shell can be several times too narrow.", "r²SCAN+rVV10 can choose the wrong magnetic order, or give one to a crystal that really has none."], "caution": "The crystal's structure or ground state is in some doubt; see the notes after the results.", "values": {"neel_temperature_K": 26, "mean_field_temperature_K": 150, "curie_weiss_temperature_K": -193, "model_keeps_the_order": false, "magnon_bandwidth_meV": null, "mean_spins_with_what_they_induce_μB": {"Mn": 4.94}, "chief_couplings": [{"pair": "Mn–Mn", "distance_Å": 4.43, "neighbours": 2, "spins": "opposed", "J_meV": -18.7}, {"pair": "Mn–Mn", "distance_Å": 5.48, "neighbours": 2, "spins": "half opposed", "J_meV": -3.0}, {"pair": "Mn–Mn", "distance_Å": 7.51, "neighbours": 4, "spins": "opposed", "J_meV": -0.5}, {"pair": "Mn–Mn", "distance_Å": 8.32, "neighbours": 2, "spins": "half opposed", "J_meV": -0.8}, {"pair": "Mn–Mn", "distance_Å": 8.42, "neighbours": 2, "spins": "half opposed", "J_meV": -1.2}]}, "structure": {"cell": {"a": 9.051, "b": 4.428, "c": 17}, "sites": [["Ba", "4c", 0.0784, 0.25, 0.2082], ["Sr", "4c", 0.2514, 0.25, 0.9574], ["Mn", "4c", 0.1254, 0.25, 0.6313], ["Se", "4c", 0.0028, 0.25, 0.4024], ["Se", "4c", 0.1869, 0.25, 0.7764], ["Se", "4c", 0.371, 0.25, 0.563]], "relaxed_in": "r²SCAN+rVV10", "starting_structure": "a calculated one from the Open Quantum Materials Database"}, "ground_state": {"method": "r²SCAN+rVV10", "program": "dft", "energy_above_hull_meV_per_atom": 21, "magnetic_order": "antiferromagnetic"}, "notes_on_the_results": {"notes": ["In this calculation it is an insulator. The moment on Se3 (0.10 μB) counts as induced, and not as a spin. Induced moments are by Hirshfeld's partitioning.", "All of one atom's couplings add up to: Mn +38.7 meV. In such a sum each counts as positive where it favours this order. The model fades them out between 7 and 14 Å, and each sum is of the faded ones, though the chief couplings are given whole. In the model, parallel spins lie 44 meV per spin above this order, with the structure held.", "Cooling periodic samples in UppASD finds nothing that counts as another order, but minimising the model's energy in our own scripts finds a coplanar state, such as a spiral, 0.02 meV per spin below this order. That gain is 0.1% of that state's energy. In that state the Mn–Mn pairs at 5.48 Å that are parallel in this order have a mean cosine of −0.03, and the Mn–Mn pairs at 5.48 Å that are opposed in this order have a mean cosine of −0.03.", "In a classical Monte Carlo (UppASD) a sample that wasn't shaped for the lower state orders at 26 K, against 150 K in mean field. That state isn't the collinear order that was calculated, but is nearly level with it and has no net moment either, so those temperatures are taken for the crystal's. In one direction its order has next to no stiffness, since its layers or chains are hardly coupled or since couplings cancel, and a lone layer or chain of such spins never quite orders. So the Monte Carlo's figure is only an estimate: the temperature at which the order spreads across the finite sample that was simulated, or across one of its layers. Whether and where the real crystal orders would depend on its anisotropy and on quantum fluctuations, which are left out.", "The response is on a k-mesh of 18 points, with a smearing of 0.05 eV.", "For Cr, Mn, Fe and Ni, r²SCAN's couplings are usually too strong (judging by Alaei et al., arXiv:2504.15764). Classical spins order too low, which partly hides that in the temperature.", "The remaining notes are on the crystal's structure and ground state.", "Another structure of this formula, one from OQMD in space group Pnma too but with its atoms arranged differently, lies 9 meV per atom below the crystal."]}, "run_times": {"this_property": ["r²SCAN single point (48 atoms, 18 k-points, spin-polarised, light settings): 75 s on 16 vCPUs (Intel Xeon).", "r²SCAN single point with exchange couplings (48 atoms, 18 k-points, spin-polarised): 2.9 min on 60 vCPUs (Intel Xeon).", "UppASD, classical Heisenberg Monte Carlo temperature scan with the model's ground state and spin waves (8 spins and 248 couplings per cell, supercells of some thousands of spins): 3.2 min on 2 vCPUs (AMD EPYC).", "UppASD, classical Heisenberg Monte Carlo temperature scan with the model's ground state and spin waves, repeated with runs 16 times as long (8 spins and 248 couplings per cell, supercells of some thousands of spins): 12 min on 4 vCPUs (AMD EPYC).", "Together these used 4.1 vCPU-hours."]}}